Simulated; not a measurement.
{"formula": "MgRuAl", "space_group": "I4mm", "property": "orbital make-up of the electronic states", "method": {"name": "r²SCAN, with Löwdin's projections of the states", "program": "our DFT code", "known_error": "In our tests on 61 crystals, our DFT code and VASP agreed within 0.05 eV on a centre and 1 point on a share nine times in ten, but another choice of orbitals often changes a share by 10 to 60% of itself, and typically moves a centre by 0.1 eV, or by 0.3 for an early metal's d and 0.7 for a metal's p."}, "notes": ["Our DFT code projects the states on free atoms' orbitals, made orthogonal by Löwdin's method, and our own script averages over energy, so counts and shares are approximate.", "A shell's centre is the mean energy of the middle 80% of its filled states, over all its element's atoms, and its marks are the means around their 10% and 90% points. Its count includes its share of the bonds, so a formally empty shell has one too.", "Energies are from the Fermi level, and states are counted down to −12 eV, or −17 for Al 3p. A shell may have gaps between its marks, so its centre is a mean and needn't be a level. Weight in a distant band can pull a mark far out, and the centre too.", "Densities of states are of both spins, and are converged to about 5%, except beside narrow peaks and in dips. Those at the Fermi level are averaged over about 0.1 eV, so beside a steep edge they take in its tail.", "The rest of the states lies in shells that aren't named, such as most elements' outer s, or in no orbital, as between the atoms. Most metals' empty p shells aren't projected on, so their neighbours' counts and shares take in part of that weight."], "structure": {"cell": {"a": 3.167, "c": 9.21}, "sites": [["Mg", "2a", 0, 0, 0], ["Ru", "2a", 0, 0, 0.3253], ["Al", "2a", 0, 0, 0.7044]], "relaxed_in": "r²SCAN", "starting_structure": "a calculated one from the Alexandria database"}, "values": {"filled_shells": {"Ru 4d": {"electrons_per_atom": 7.9, "centre_eV": -1.84, "lower_mark_eV": -4.0, "upper_mark_eV": -0.6}, "Al 3p": {"electrons_per_atom": 2.4, "centre_eV": -3.2, "lower_mark_eV": -6.2, "upper_mark_eV": -0.7}}, "states_at_the_fermi_level_per_eV_per_atom": 0.36, "mean_states_per_eV_per_atom_in_ranges_from_the_fermi_level": {"−1.5 to 0 eV": 1.0, "−0.3 to 0 eV": 0.48, "0 to 0.3 eV": 0.32, "0 to 1.5 eV": 0.26}, "shares_at_the_fermi_level_percent": {"Ru 4d": 46, "Al 3p": 32, "the rest": 22}, "states_at_the_fermi_level_per_eV_per_atom_of_its_element": {"Ru 4d": 0.5, "Al 3p": 0.34}}, "ground_state": {"method": "r²SCAN", "program": "our DFT code", "energy_above_hull_meV_per_atom": 106, "magnetic_order": "none"}, "notes_on_the_results": {"notes": ["Within 1.5 eV of the Fermi level the density of states, per eV and atom and averaged over about 0.1 eV, is highest (1.46) at the lower end of that range. Within 1.5 eV of the Fermi level it is lowest (0.12) at +1.25 eV."]}, "run_times": {"this_property": ["Our DFT code, r²SCAN single point with density of states (3 atoms, 12×12×12 k-mesh, 22×22×22 k-mesh for the density of states): 28 s on 4 vCPUs (Intel Xeon)."]}}